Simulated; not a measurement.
{"formula": "Tl2AgFeF6", "space_group": "R-3", "property": "magnetic ground state among collinear orders", "method": {"name": "r²SCAN+U (U = 2.5 eV on Fe)", "program": "dft", "known_error": "On oxides and halides with a U in our tests, it told rightly whether a magnet has a net moment or is an antiferromagnet in 158 of 184, missed measured ordered moments by 0.3 μB on average, and gave an order to 10 of 11 that really have none. Its competing phases and elements may have used any of our builds. Put on one zero, their energies agreed within 0.13 meV per atom in nine of ten, but about one magnetic run in fifty ended in another state."}, "notes": ["The moments are spins alone, and a site's is that within a sphere whose radius is about 0.4 of its atom's shortest bond.", "The values with spin–orbit coupling rest on a further run, with no atom moved and the spins started along c. All the others leave it out.", "In our tests on five chlorides and bromides, the gap in r²SCAN with a U was up to 1.5 eV too narrow. We have tested no fluoride, whose gap may be several eV too narrow."], "caution": "Some of these results are doubtful; see the notes after them.", "values": {"magnetic_order": "antiferromagnetic", "kind_of_order_is_decided_in_this_method": true, "net_moment_μB_per_formula_unit": 0.0, "site_moments_μB": {"Fe": [4.06, -4.06], "F": [0.09, -0.09]}, "with_spin_orbit": {"sizes_of_spin_moments_μB": {"Fe": 4.06}}, "without_it_on_the_same_k_points": {"sizes_of_spin_moments_μB": {"Fe": 4.06}}, "list_of_orders": [{"order": "the ground state's order (spins opposed in 2/3 of the Fe–Fe pairs at 6.00 Å)", "energy_meV_per_magnetic_atom": -6.6}, {"order": "spins opposed in all of the Fe–Fe pairs at 6.00 Å", "energy_meV_per_magnetic_atom": -5.1}, {"order": "spins opposed in 1/3 of the Fe–Fe pairs at 6.00 Å", "energy_meV_per_magnetic_atom": -4.3}, {"order": "parallel spins", "energy_meV_per_magnetic_atom": 0}]}, "structure": {"cell": {"a": 6.222, "c": 14.439}, "sites": [["Tl", "6c", 0, 0, 0.2494], ["Ag", "3a", 0, 0, 0], ["Fe", "3b", 0, 0, 0.5], ["F", "18f", 0.0442, 0.4778, 0.245]], "relaxed_in": "r²SCAN+U (U = 2.5 eV on Fe)", "starting_structure": "a calculated one from the Open Quantum Materials Database"}, "ground_state": {"method": "r²SCAN+U", "program": "dft", "energy_above_hull_meV_per_atom": 0}, "notes_on_the_results": {"notes": ["By their coarse meshes of k-points, the list's energies can be several meV off.", "Spins are opposed in 2/3 of the Fe–Fe pairs at 6.01 Å and in 2/3 at 6.22 Å. The spins form alternating (012) layers, 4.3 Å apart. With its spins parallel, the net moment is 5.00 μB per formula unit, which counts the spin outside the spheres too.", "This is the lowest state found from five collinear starts. The list's distances and energies, per Fe, are from rougher runs with fewer k-points, on the structure relaxed from parallel spins. With the two compared states relaxed and with the full k-points, this state lies 6.6 meV per Fe below parallel spins. The list leaves out the state without moments, which lies at +3216."]}}